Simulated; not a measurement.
{"formula": "FeSnOS", "space_group": "P4/nmm", "property": "magnetic moments under pressure", "method": {"name": "r²SCAN, from cells of slightly less and more volume with the shape and atoms relaxed, at 0 K", "program": "dft", "known_error": "In our tests of r²SCAN on three strongly magnetic metals, the net moment's fall with pressure was within 12% of the measured one in two of them, but three times too small in YFe₂, and in 29 crystals whose d ln m/d ln V was 1 or more, another meta-GGA found no magnetic order in half, and typically differed by a factor of two in the rest."}, "notes": ["The values leave out spin–orbit coupling.", "The remaining notes are on the crystal's structure and ground state.", "Without a U, r²SCAN can turn an insulating sulfide or selenide with moments into a metal, as r²SCAN did GaV₄S₈ in our tests, though most such metals had no gap in HSE06 either.", "r²SCAN can give a metal moments that are too large, or that the real one lacks, and can choose the wrong order."], "caution": "Some of these results are doubtful; see the notes after them.", "values": {"log_moment_slope_with_log_volume": -0.09, "hydrostatic_bulk_modulus_GPa": 46.0}, "structure": {"origin_choice": 2, "cell": {"a": 4.033, "c": 8.596}, "sites": [["Fe", "2c", 0.25, 0.25, 0.018], ["Sn", "2c", 0.25, 0.25, 0.6667], ["O", "2a", 0.75, 0.25, 0], ["S", "2c", 0.25, 0.25, 0.3537]], "relaxed_in": "r²SCAN", "starting_structure": "a calculated one from the Open Quantum Materials Database"}, "ground_state": {"method": "r²SCAN", "program": "dft", "energy_above_hull_meV_per_atom": 189, "magnetic_order": "antiferromagnetic", "kind_of_order_is_decided_in_this_method": false}, "notes_on_the_results": {"notes": ["With 2% less and more volume (steps of 0.02 in ln V), and the shape and atoms relaxed, in the same magnetic order, the pressure changes by +1.08 and −0.76 GPa, which is a bulk modulus of 46.0 GPa. Each 1% of volume changes a by 0.10% and c by 0.80%.", "The integral of the spin density's size, which is 1.00 μB per atom, changes by +0.14% when squeezed and by −0.21% when stretched, so d ln m/d ln V is −0.09.", "Its elastic constants give a hydrostatic bulk modulus of 42.7 GPa instead, so the modulus and any slopes are rough.", "The remaining notes are on the crystal's structure and ground state.", "The magnetic order is undecided, since the states that were compared may fill their orbitals differently.", "In its magnetic order, a distortion shifts atoms by up to 0.01 Å, which is averaged out in the structure that is given."]}, "run_times": {"this_property": ["r²SCAN relaxation in a fixed cell, 6 runs (32 atoms, 144 k-points, spin-polarised): from 1.9 min (4 steps) to 3.6 min (5 steps) on 16 vCPUs, summing to 18 min."]}}